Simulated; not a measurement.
{"formula": "Sc2Ni6Si", "space_group": "P-3m1", "property": "optical response and colour of a metal", "method": {"name": "r²SCAN", "program": "dft", "known_error": "In our tests on 21 metals, its reflectance near 633 nm missed the measured one by 4 percentage points in the median, but by 19 to 28 in copper, TiN and AuAl₂, and in an earlier test by 38 in VN."}, "notes": ["The spectrum is that of independent particles, without local fields or spin–orbit coupling. The free electrons' damping isn't calculated, but taken as 0.1 eV. The transitions between bands are smeared by 0.1 eV, and their lifetimes, which would smooth peaks and dips, are left out.", "A reflectance is a flat surface's at normal incidence, and the colour is that of its mirror reflection in daylight. They and ε are means over polarisations. The film is free-standing and has that mean ε, and the sunlight is AM1.5G. The sphere is far smaller than the wavelength, and a value for a range is a mean over photon energy.", "The lowest plasmon is taken as the first energy at which ε₁ rises through zero with an ε₂ under 2, or under 5 if that zero is sharp. The strongest peak of energy loss can lie far higher. Over 8 eV ε₁ often grazes zero, so the plasmon can be many eV wide, and another zero could have counted. Its energy hasn't been tested against measurement."], "values": {"unscreened_plasma_energy_of_free_electrons_eV": 3.64, "least_unscreened_plasma_energy_over_polarisations_eV": 2.97, "polarisation_of_plasmon_and_onset": "along c", "lowest_plasmon_eV": 14.24, "interband_onset_eV": null, "reflectance_percent": {"450 nm": 58, "550 nm": 59, "633 nm": 62, "650 nm": 62}, "permittivity_at_633_nm": {"ε1": -6.2, "ε2": 24}, "interband_ε2": {"0.5 eV": 105, "0.75 eV": 49, "1 eV": 39, "1.25 eV": 33, "1.5 eV": 31, "2 eV": 23, "3 eV": 12, "5 eV": 6.7}, "plasmonic_quality_−ε1/ε2_at_633_nm": 0.26, "colour_CIELAB": {"L*": 82, "a*": 1, "b*": 2, "C*": 2}, "sunlight_absorbed_by_an_opaque_piece_percent": 37, "daylight_through_a_10_nm_film_percent": 21, "width_of_hyperbolic_range_eV": 0.0, "absorption_of_a_small_sphere_in_water_um2_per_um3": {"400 to 700 nm": 16, "700 to 1350 nm": 4.2}, "mean_interband_ε2_from_800_to_2500_nm": 45}, "structure": {"cell": {"a": 5.002, "c": 5.318}, "sites": [["Sc", "2d", "1/3", "2/3", 0.158], ["Ni", "6i", 0.1727, 0.8273, 0.679], ["Si", "1a", 0, 0, 0]], "relaxed_in": "r²SCAN", "starting_structure": "a calculated one from the Alexandria database"}, "ground_state": {"method": "r²SCAN", "program": "dft", "energy_above_hull_meV_per_atom": 45, "magnetic_order": "none"}, "notes_on_the_results": {"notes": ["The free electrons' plasma energy is 3.64 eV (3.0 across c and 4.7 along c). The plasmon is given for light polarised along c, where the crystal conducts best. That polarisation's ε₁ first rises through zero at 3.39 eV, but with an ε₂ of 10 that is too damped to count as a plasmon. The lowest zero that is sharp, or has little loss, is the plasmon at 14.24 eV.", "For light polarised along c, the ε₂ of the transitions between bands is already over 1 at 0.3 eV, the lowest energy that is looked at, so no onset is given. A clear window, in which it stays under 1 just above the plasmon, is looked for only where the plasmon lies under 5 eV.", "At 633 nm, depending on the polarisation, it reflects 61% across c and 64% along c, a contrast of 3 points.", "The absorption of a small sphere of it in water has no strong, clear peak between 0.5 and 5 eV, but rises to 78 μm² per μm³ by 5 eV. The sphere's plasmon needs ε₁ near −3.5 and a small ε₂.", "From 0.88 eV to 1.53 eV, ε₁ is negative for one polarisation and positive for another, and that is the widest of several such stretches. But to count as hyperbolic it has to be larger in size than ε₂ in both, and no such range is 0.05 eV wide. Within that stretch it comes nearest at 1.25 eV, where ε is 5.4 + 36i across c and −17 + 28i along c.", "The remaining notes are on the crystal's structure and ground state.", "Another structure of this formula, one from Alexandria in space group C2/m, lies 8 meV per atom below the crystal."]}, "run_times": {"this_property": ["r²SCAN single point with independent-particle optics (9 atoms, 600 k-points, 145 bands, k·p interpolation between the k-points): 1.9 min on 4 vCPUs (AMD EPYC)."]}}